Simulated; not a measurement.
{"formula": "Cs2Sr2(CO3)3", "space_group": "I2_13", "property": "piezoelectric response", "method": {"name": "r²SCAN, from the Berry phases and stresses of strained cells, the Born charges and the vibrations at Γ, at 0 K", "program": "dft", "known_error": "In our tests of r²SCAN on three crystals like wurtzite, d₃₃ was 2 to 20% from the measured one, and a soft crystal's coefficients, or those whose electrons' and atoms' parts largely cancel, can be much further off."}, "notes": ["The coefficients are the independent ones of one domain, in Voigt's notation, with x along a and y in the plane of a and b. e is for a held strain, and d for a free crystal. Both change sign in the inverted crystal.", "The remaining notes are on the crystal's structure and ground state.", "The gap in r²SCAN is typically 20 to 30% too narrow, by our tests."], "caution": "Some of these results are doubtful; see the notes after them.", "values": {"largest_longitudinal_e_C_per_m2": null, "largest_longitudinal_d_pC_per_N": null, "largest_shear_d_pC_per_N": null, "size_of_hydrostatic_d_pC_per_N": null, "largest_longitudinal_g_mV_m_per_N": null, "largest_thickness_coupling_k2_percent": null, "largest_shear_thickness_coupling_k2_percent": null, "largest_clamped_film_e31f_C_per_m2": null, "largest_harvesting_figure_GPa": null, "e_C_per_m2": null, "d_pC_per_N": null}, "structure": {"cell": {"a": 10.058}, "sites": [["Cs", "8a", 0.305, 0.305, 0.305], ["Sr", "8a", 0.0468, 0.0468, 0.0468], ["C", "12b", 0.3448, 0, 0.25], ["O", "12b", 0.4732, 0, 0.25], ["O", "24c", -0.0037, 0.3612, 0.2818]], "relaxed_in": "r²SCAN", "starting_structure": "a calculated one from the Materials Project"}, "ground_state": {"method": "r²SCAN", "program": "dft", "energy_above_hull_meV_per_atom": 2, "magnetic_order": "none"}, "notes_on_the_results": {"notes": ["The numbers that follow are only as calculated, and are too unsure to count as results. A small error in the forces would change the coefficients e by more than a quarter, mostly through the vibration at 32 cm⁻¹. That vibration's kinetic energy is 45% O and 43% Cs.", "Piezoelectric stress coefficient: e₁₄ = 0.09 C/m². Strain coefficient, for a free crystal, as calculated but too unsure to count: d₁₄ = 7.3 pC/N.", "Elastic constants, with the atoms free and no field: C₁₁ = 85.1, C₁₂ = 24.8 and C₄₄ = 11.7 GPa.", "The longitudinal e is largest in size along [111], at +0.10 C/m². Of that, +0.01 comes from the electrons with the atoms held, and +0.09 from the atoms' shifts, to which the vibration at 43 cm⁻¹ (42% O, 31% Sr and 24% Cs, by kinetic energy) gives +0.13.", "A plate's most nearly longitudinal thickness vibration has a coupling k² of up to 0.1%, with the plate's normal along [111]. Along it, the stiffness against stretching is 60 GPa. A shear thickness vibration's k² is too unsure to count as a result, since a small error in the forces would change it by more than a quarter.", "A clamped film's transverse coefficient e₃₁,f is too unsure to count as a result, since a small error in the forces would change it by more than a quarter.", "The strain coefficients d are too unsure to count one by one, since together they would change by more than a quarter with C₁₁, C₂₂, … C₆₆ each 1 GPa stiffer and the vibrations stiffer by their likely error. Most of that change comes from the vibrations, the lowest of which is at 32 cm⁻¹. So stiffened, the largest longitudinal d would be 1.1 pC/N, a plate's largest voltage coefficient g would be 12.3 mV m/N and the largest shear coefficient would be 2.0 pC/N. The crystal isn't polar, so an equal pressure on all sides gives no polarisation.", "Those oversensitive figures came out as follows: the shear k² 0.6%, e₃₁,f 0.13 C/m², e₃₁,f²/ε 0.2 GPa, the largest longitudinal d 4.2 pC/N, a plate's largest g 37.3 mV m/N and the largest shear coefficient 7.3 pC/N."]}, "run_times": {"this_property": ["r²SCAN DFPT Γ-point phonons, permittivity and Born charges with their ground state (32 atoms, 3×3×3 k-mesh, further k-points of its own for the field's response): 84 s on 16 vCPUs (AMD EPYC).", "r²SCAN single point with Berry-phase polarisation, 3 runs (32 atoms, 3×3×3 k-mesh): 18 to 32 s each on 4 vCPUs (AMD EPYC), summing to 82 s.", "Together these used 28 vCPU-minutes."]}}